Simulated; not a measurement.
{"formula": "BaH2Te2O8", "space_group": "P2_1/c", "property": "refractive index and optical absorption", "method": {"name": "r²SCAN by independent particles, moved to HSE06's gap, without excitons, local fields, phonons or spin–orbit coupling", "program": "dft", "known_error": "In our tests on 54 crystals with direct gaps over 1.2 eV, it missed the refractive index measured below the gap by 3% on average, while Abbe numbers were about a quarter too high, and absorption near the edge was often only half the measured."}, "notes": ["If p, d or f levels of Te form a band edge, spin–orbit coupling mixes them, which can brighten a weak or forbidden transition, though not one that parity forbids, and can shrink the spread between polarisations.", "The remaining notes are on the crystal's structure and ground state.", "The gap in r²SCAN is typically 20 to 30% too narrow, by our tests."], "values": {"refractive_index_at_long_wavelengths": 1.79, "electronic_permittivity": 3.2, "refractive_index_at_589_nm": 1.81, "refractive_index_at_589_nm_by_polarisation": {"along b": 1.78, "at 39° from a": 1.81, "at 40° from c": 1.85}, "birefringence_at_long_wavelengths": 0.072, "birefringence_at_589_nm": 0.077, "abbe_number": 42, "onset_of_direct_absorption_at_1_per_μm_eV": 4.58, "onset_above_band_gap_eV": 0.27, "onset_of_direct_absorption_at_10_per_μm_eV": 5.37, "direct_absorption_at_589_nm_per_μm": 0, "efficiency_of_an_ideal_solar_cell_0.5_μm_thick_by_direct_absorption_percent": 0.0}, "structure": {"cell": {"a": 5.064, "b": 15.349, "c": 8.753, "beta": 90.34}, "sites": [["Ba", "4e", 0.2393, 0.1269, 0.3039], ["H", "4e", 0.0994, 0.7097, 0.4755], ["H", "4e", 0.2923, 0.5544, 0.4219], ["Te", "4e", 0.2098, 0.6529, 0.8471], ["Te", "4e", 0.2972, 0.0913, 0.8207], ["O", "4e", 0.0283, 0.6576, 0.6441], ["O", "4e", 0.0699, 0.7311, 0.3705], ["O", "4e", 0.1167, 0.0865, 0.6184], ["O", "4e", 0.1676, 0.5257, 0.349], ["O", "4e", 0.296, 0.644, 0.0488], ["O", "4e", 0.3858, 0.5446, 0.7785], ["O", "4e", 0.4199, 0.1039, 0.0159], ["O", "4e", 0.4715, 0.1999, 0.7457]], "relaxed_in": "r²SCAN", "starting_structure": "a measured one from the Crystallography Open Database"}, "ground_state": {"method": "r²SCAN", "program": "dft", "energy_above_hull_meV_per_atom": 0, "magnetic_order": "none"}, "notes_on_the_results": {"notes": ["Every transition is moved up by 1.15 eV, which makes the least direct gap 4.37 eV, as in HSE06. The band gap in HSE06 is 4.32 eV, and without phonons nothing is absorbed between the two.", "The transition across r²SCAN's least direct gap, at Γ, is weak: its Kane energy 2|p|²/m is 0.28 eV, as a mean over polarisations. That is summed over the 2 transitions within about 0.03 eV of the lowest. The first transition at that point whose mean Kane energy is 1 eV or more lies 0.46 eV higher.", "Some polarisation reaches 1 per μm at 4.42 eV, and at 4.82 eV all of them do, a spread of 0.40 eV. The first polarisation lies along b and the last at 19° from c, 90° apart.", "Up to 11 eV, the mean ε₂, smoothed by 0.1 eV, has a peak of 1.7 at 6.4 eV.", "The onsets share the error of HSE06's gap. In our tests on crystals other than halides to which it gave 4 to 6 eV, HSE06 missed 14 measured band gaps by 0.4 eV on average, nearly always too narrow, and 28 edges of absorption by as much, either way."]}, "run_times": {"this_property": ["HSE06 single point with band energies (52 atoms, 8 k-points, bands at 4 k-points): 36 s on 32 vCPUs (AMD EPYC).", "r²SCAN single point with independent-particle optics (52 atoms, 24 k-points, 353 bands, k·p interpolation between the k-points): 71 s on 16 vCPUs (AMD EPYC).", "r²SCAN single point with independent-particle optics (52 atoms, 24 k-points, 1 k-point for the optics, 99 empty bands): 37 s on 16 vCPUs (AMD EPYC).", "Together these used 48 vCPU-minutes."]}}